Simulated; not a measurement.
{"material": "amorphous SiO₂/largely crystalline HfO₂ with an oxide layer of 50% P and 50% W", "family": "dipole layers between amorphous silica and largely crystalline hafnia", "design": {"dopant": "W", "codopant": "P", "share": 50}, "added_cations_1e14_per_cm2": {"P": 3.63, "W": 3.63}, "method": "Learned potentials made this structure. NEP89 quenched the two films, and PET-MAD relaxed them, and then, with every mass set to 25 u, melted the middle of the stack at 5000 K, held it at 3200 K for 4.5 ps, cooled it to 1400 K in 9 ps and then to 100 K, and relaxed it. r²SCAN at 500 eV (PAW, Γ point, dipole correction) then relaxed it for up to 12 steps, towards 0.12 eV/Å. Atoms tagged 0 stayed where the potentials put them, and those tagged 2 moved as one body. The undoped stacks' and crystalline oxides' values were calculated beforehand in the DFT code, with the same PAW files. A threshold shift is the vacuum step of a blank, which is the same stack with a layer of HfO₂, less this stack's. In trials with P alone, no chain of bonds joined the silica to the hafnia in 3 of 16 cells. The shift of such a cell is that of two separate faces with the oxide between them, and not of a bonded gate stack.", "check_against_measurements": "This method missed its check: for six elements, differences between mean shifts were 0.32 V off, where 0.25 was allowed and predicting no change gives 0.44. That supports a large change's direction, and not its size. The other quantities are unchecked. No measured shift was compared for P. No measured shift was compared for W.", "limits": "There is no silicon channel, gate metal or fixed charge, and the layer was put at the interface by hand. The potentials have no explicit long-range electrostatics. PET-MAD's energies favour large dipoles more than r²SCAN's do, so it probably exaggerates differences between layers. The slab's free faces can set its gap. The melt's height is fixed by an assumed volume for each oxide, which the added thickness mostly repeats.", "note": "This is one small glass. Its step scatters from glass to glass by 0.6 to 1.2 V, depending on the layer, so only the mean of many is a prediction. A state's shares are as the DFT code divides it among the atoms, and another division would give other shares.", "zero_of_the_shifts": "The blank only adds HfO₂ to HfO₂, which should shift nothing, yet its vacuum step lies 0.26 ± 0.05 V from that of the stack with no layer, for an unknown cause. So the zero of these shifts is unsure by about that much, and those from the blank were mostly more negative than the measured ones.", "threshold_shift_of_all_cells_V": {"mean": -0.335, "standard_error": 0.097, "cells": 124, "mean_from_the_stack_with_no_layer": -0.058}, "r2SCAN": {"vacuum_step_hafnia_less_silica_eV": -0.397, "slab_gap_eV": 2.616, "highest_filled_state_shares": {"O": 0.94, "Si": 0.0, "Hf": 0.06, "P": 0.0, "W": 0.0}, "lowest_empty_state_shares": {"O": 0.43, "Si": 0.0, "Hf": 0.0, "P": 0.0, "W": 0.56}, "threshold_shift_V": -0.554, "largest_force_left_eV_per_angstrom": 0.1, "dopants": {"P": {"effective_coordination_number": 3.93, "oxygen_bond_angstrom": 1.541, "share_of_its_oxygens_on_Si": 0.06, "share_of_its_oxygens_on_Hf": 0.56}, "W": {"effective_coordination_number": 3.89, "oxygen_bond_angstrom": 1.807, "share_of_its_oxygens_on_Si": 0.06, "share_of_its_oxygens_on_Hf": 0.38}}, "Si_O_Si_bridges": 47, "oxygens_on_one_Si": 2, "O_O_bonds": 0}, "structure_from_the_learned_potentials": {"cell_angstrom": [10.5, 10.5, 31.0], "elements": "O O O O Si O O Si O O O Si O O Si O O Si O O O O O O O O O O Si O Si O Si O O Si O Si O O O O Si O Si O O Si O O Si Si Si O O Si O O O O O Si Si O Si Si O Si Si Si O O O O O O O O O O Hf Hf Hf Hf Hf O Hf O O Hf Hf O O O O O O O O Hf O O O Hf Hf O Hf O O Hf Hf O Hf O O Hf O O O O O O Hf O O Hf Hf Hf O O Hf Hf Hf O Hf O O O O O O O O O P O O O O O O P O W W O O O O O O O O W O O O O O W P P O O", "tags": "010000101011000010001100101101100111011101101010101010001111111000110110212121212221211122121222221122121221111222212111122112112111222211111221111111111111111111111111111111", "positions_angstrom": [[1.927, 1.31, 7.875], [8.359, 8.866, 12.659], [3.949, 4.829, 6.104], [0.362, 1.265, 5.754], [1.901, 1.433, 6.242], [4.692, 8.739, 5.62], [6.747, 6.227, 12.56], [2.369, 4.428, 6.234], [1.349, 1.38, 12.224], [0.579, 6.617, 7.678], [0.469, 6.569, 12.015], [5.282, 5.586, 12.874], [9.398, 4.539, 7.455], [5.057, 4.369, 8.304], [8.849, 8.543, 6.299], [2.846, 0.21, 5.728], [0.737, 9.212, 12.256], [0.757, 1.27, 8.991], [10.086, 7.746, 5.578], [2.122, 8.178, 6.099], [9.41, 0.576, 11.814], [8.825, 5.019, 11.667], [7.41, 8.107, 5.667], [7.438, 3.297, 8.68], [5.412, 2.724, 10.316], [5.612, 6.641, 6.913], [4.841, 7.899, 9.767], [2.447, 7.875, 10.795], [5.364, 5.053, 6.874], [0.629, 3.964, 12.114], [4.493, 2.845, 11.645], [6.166, 9.104, 7.738], [8.04, 3.655, 7.203], [2.998, 3.275, 11.259], [0.122, 5.179, 9.784], [8.904, 8.199, 9.473], [9.86, 1.13, 8.187], [0.485, 0.178, 11.612], [4.451, 1.312, 12.176], [0.827, 2.57, 9.944], [2.357, 2.89, 5.68], [8.219, 9.559, 10.047], [7.558, 5.879, 11.192], [6.804, 4.389, 6.392], [1.481, 2.795, 11.43], [1.598, 4.3, 7.689], [4.493, 9.155, 12.021], [5.981, 8.136, 6.43], [6.73, 0.216, 11.91], [1.528, 5.65, 5.479], [5.17, 0.039, 11.484], [9.491, 1.085, 6.6], [6.104, 3.835, 9.402], [8.904, 10.156, 6.148], [3.611, 9.394, 7.926], [0.962, 7.053, 6.16], [5.114, 3.993, 12.608], [10.421, 8.086, 9.994], [8.039, 7.041, 10.193], [0.888, 0.04, 10.036], [6.474, 5.066, 10.349], [8.153, 10.094, 11.562], [4.013, 7.833, 11.173], [8.875, 8.168, 7.874], [4.966, 9.235, 8.817], [0.256, 5.11, 8.193], [4.236, 6.479, 12.024], [10.399, 5.187, 11.39], [3.306, 9.262, 6.326], [0.912, 7.919, 11.258], [5.106, 10.476, 9.851], [8.444, 2.309, 6.38], [2.566, 6.575, 25.459], [2.617, 0.124, 21.791], [2.562, 1.326, 25.462], [2.554, 5.394, 14.593], [6.064, 9.015, 25.518], [2.726, 2.597, 21.473], [4.311, 1.366, 23.508], [7.481, 0.698, 19.439], [9.564, 5.204, 23.987], [4.314, 2.619, 25.092], [0.815, 7.868, 25.089], [9.65, 4.661, 20.124], [7.813, 7.868, 25.089], [1.375, 8.127, 18.956], [2.537, 4.157, 20.187], [0.541, 3.296, 20.542], [7.813, 1.368, 23.507], [0.814, 2.618, 25.09], [0.932, 1.368, 21.339], [2.564, 9.016, 25.521], [0.608, 10.089, 20.326], [0.816, 4.089, 23.701], [0.81, 1.367, 23.506], [2.564, 3.767, 25.519], [9.563, 6.572, 25.46], [7.811, 6.618, 23.505], [4.412, 4.884, 20.22], [2.616, 9.514, 19.881], [6.062, 6.575, 25.459], [9.564, 3.764, 25.513], [2.563, 5.373, 21.815], [2.566, 10.454, 23.993], [9.924, 6.352, 16.775], [6.064, 1.326, 25.462], [6.064, 5.204, 23.988], [7.836, 6.206, 16.996], [10.158, 5.238, 18.332], [7.898, 6.851, 21.462], [4.331, 1.38, 21.304], [7.814, 9.341, 23.702], [6.064, 10.455, 23.992], [9.564, 9.012, 25.513], [6.064, 3.766, 25.516], [9.936, 8.576, 19.527], [4.312, 6.616, 23.502], [9.788, 6.868, 20.43], [3.33, 8.01, 20.877], [5.864, 2.665, 21.232], [6.281, 5.404, 21.796], [4.314, 4.089, 23.702], [4.314, 7.866, 25.089], [9.513, 0.9, 21.812], [3.118, 1.902, 16.732], [7.814, 2.619, 25.09], [6.278, 9.298, 20.043], [7.697, 1.619, 21.434], [4.314, 9.339, 23.703], [9.522, 8.136, 17.689], [6.213, 4.151, 19.841], [4.321, 6.476, 21.47], [9.566, 10.454, 23.99], [0.818, 9.34, 23.703], [2.564, 5.204, 23.989], [7.813, 4.091, 23.7], [6.218, 0.159, 21.808], [8.146, 3.3, 20.368], [7.489, 0.756, 16.89], [9.166, 5.239, 21.968], [1.274, 7.267, 16.505], [9.564, 1.322, 25.462], [0.813, 6.615, 23.505], [3.801, 4.303, 16.261], [7.552, 1.617, 18.165], [2.138, 0.934, 18.92], [3.883, 6.81, 16.319], [4.557, 10.417, 19.907], [5.744, 5.46, 18.143], [6.559, 7.879, 18.492], [0.514, 1.969, 16.176], [6.912, 6.419, 18.169], [1.911, 3.37, 18.185], [1.991, 3.544, 15.819], [9.318, 1.498, 16.087], [0.545, 4.598, 15.931], [2.114, 2.838, 14.288], [7.617, 5.809, 19.541], [7.0, 8.713, 15.154], [8.659, 2.629, 15.027], [9.032, 2.15, 17.949], [6.564, 2.747, 18.286], [9.375, 10.32, 15.152], [2.584, 7.293, 17.729], [5.088, 5.751, 14.494], [5.975, 7.814, 21.264], [3.608, 8.724, 18.132], [9.369, 7.271, 14.864], [2.61, 5.847, 18.735], [8.553, 8.783, 14.498], [2.833, 2.106, 18.211], [3.821, 5.592, 15.388], [3.956, 2.554, 19.215], [8.194, 8.83, 20.629]]}, "structure_after_r2SCAN": {"cell_angstrom": [10.5, 10.5, 31.0], "elements": "O O O O Si O O Si O O O Si O O Si O O Si O O O O O O O O O O Si O Si O Si O O Si O Si O O O O Si O Si O O Si O O Si Si Si O O Si O O O O O Si Si O Si Si O Si Si Si O O O O O O O O O O Hf Hf Hf Hf Hf O Hf O O Hf Hf O O O O O O O O Hf O O O Hf Hf O Hf O O Hf Hf O Hf O O Hf O O O O O O Hf O O Hf Hf Hf O O Hf Hf Hf O Hf O O O O O O O O O P O O O O O O P O W W O O O O O O O O W O O O O O W P P O O", "tags": "010000101011000010001100101101100111011101101010101010001111111000110110212121212221211122121222221122121221111222212111122112112111222211111221111111111111111111111111111111", "positions_angstrom": [[1.927, 1.31, 7.875], [8.367, 8.934, 12.662], [3.949, 4.829, 6.104], [0.362, 1.265, 5.754], [1.901, 1.433, 6.242], [4.692, 8.739, 5.62], [6.735, 6.262, 12.544], [2.369, 4.428, 6.234], [1.367, 1.405, 12.229], [0.579, 6.617, 7.678], [0.488, 6.588, 12.001], [5.276, 5.625, 12.887], [9.398, 4.539, 7.455], [5.057, 4.369, 8.304], [8.849, 8.543, 6.299], [2.846, 0.21, 5.728], [0.723, 9.242, 12.26], [0.757, 1.27, 8.991], [10.086, 7.746, 5.578], [2.122, 8.178, 6.099], [9.421, 0.632, 11.787], [8.826, 5.062, 11.668], [7.41, 8.107, 5.667], [7.438, 3.297, 8.68], [5.416, 2.757, 10.332], [5.612, 6.641, 6.913], [4.84, 7.906, 9.769], [2.452, 7.935, 10.804], [5.364, 5.053, 6.874], [0.615, 3.975, 12.103], [4.49, 2.878, 11.655], [6.166, 9.104, 7.738], [8.04, 3.655, 7.203], [2.996, 3.309, 11.261], [0.121, 5.186, 9.78], [8.91, 8.228, 9.476], [9.86, 1.13, 8.187], [0.492, 0.21, 11.616], [4.448, 1.338, 12.164], [0.834, 2.575, 9.938], [2.357, 2.89, 5.68], [8.235, 9.595, 10.04], [7.556, 5.913, 11.188], [6.804, 4.389, 6.392], [1.481, 2.814, 11.428], [1.598, 4.3, 7.689], [4.526, 9.179, 12.017], [5.981, 8.136, 6.43], [6.74, 0.278, 11.877], [1.528, 5.65, 5.479], [5.18, 0.071, 11.473], [9.491, 1.085, 6.6], [6.111, 3.851, 9.405], [8.904, 10.156, 6.148], [3.611, 9.394, 7.926], [0.962, 7.053, 6.16], [5.105, 4.032, 12.617], [10.428, 8.11, 9.991], [8.035, 7.082, 10.196], [0.906, 0.053, 10.042], [6.496, 5.096, 10.32], [8.165, 10.144, 11.551], [4.017, 7.864, 11.181], [8.875, 8.168, 7.874], [4.966, 9.235, 8.817], [0.256, 5.11, 8.193], [4.224, 6.507, 12.028], [10.4, 5.211, 11.388], [3.306, 9.262, 6.326], [0.915, 7.954, 11.262], [5.102, 10.489, 9.838], [8.444, 2.309, 6.38], [2.685, 6.81, 25.503], [2.736, 0.337, 21.828], [2.681, 1.561, 25.506], [2.585, 5.512, 14.657], [6.182, 9.25, 25.562], [2.851, 2.82, 21.531], [4.43, 1.6, 23.552], [7.582, 0.898, 19.468], [9.683, 5.439, 24.032], [4.433, 2.854, 25.136], [0.934, 8.102, 25.133], [9.745, 4.864, 20.181], [7.932, 8.103, 25.133], [1.47, 8.335, 18.969], [2.643, 4.38, 20.262], [0.649, 3.525, 20.61], [7.932, 1.603, 23.551], [0.933, 2.852, 25.134], [1.054, 1.576, 21.356], [2.683, 9.251, 25.565], [0.708, 10.248, 20.412], [0.934, 4.324, 23.745], [0.929, 1.602, 23.55], [2.683, 4.002, 25.563], [9.682, 6.807, 25.504], [7.93, 6.853, 23.549], [4.523, 5.083, 20.294], [2.716, 9.71, 19.916], [6.181, 6.81, 25.503], [9.683, 3.998, 25.557], [2.672, 5.613, 21.859], [2.685, 10.689, 24.037], [10.003, 6.544, 16.827], [6.182, 1.561, 25.506], [6.183, 5.439, 24.032], [7.918, 6.401, 17.04], [10.256, 5.471, 18.393], [8.006, 7.07, 21.51], [4.44, 1.583, 21.353], [7.932, 9.576, 23.746], [6.183, 10.69, 24.036], [9.683, 9.247, 25.557], [6.183, 4.001, 25.56], [10.039, 8.772, 19.569], [4.431, 6.851, 23.546], [9.893, 7.083, 20.482], [3.45, 8.216, 20.896], [5.972, 2.87, 21.259], [6.397, 5.629, 21.845], [4.432, 4.324, 23.746], [4.432, 8.101, 25.134], [9.631, 1.138, 21.834], [3.131, 2.032, 16.827], [7.933, 2.854, 25.134], [6.363, 9.496, 20.075], [7.81, 1.828, 21.477], [4.433, 9.574, 23.747], [9.62, 8.331, 17.72], [6.304, 4.342, 19.87], [4.439, 6.692, 21.52], [9.684, 10.689, 24.034], [0.937, 9.575, 23.747], [2.683, 5.439, 24.033], [7.932, 4.326, 23.744], [6.326, 0.376, 21.844], [8.248, 3.501, 20.389], [7.557, 0.933, 16.922], [9.272, 5.454, 22.01], [1.359, 7.422, 16.53], [9.683, 1.557, 25.506], [0.932, 6.85, 23.549], [3.859, 4.408, 16.294], [7.644, 1.803, 18.194], [2.187, 1.199, 19.086], [3.965, 6.932, 16.34], [4.652, 10.622, 19.938], [5.826, 5.649, 18.176], [6.627, 8.07, 18.524], [0.562, 2.073, 16.22], [6.988, 6.613, 18.21], [1.985, 3.584, 18.249], [2.029, 3.656, 15.866], [9.358, 1.629, 16.087], [0.585, 4.7, 15.982], [2.148, 2.939, 14.336], [7.699, 6.017, 19.58], [7.031, 8.784, 15.174], [8.729, 2.767, 15.019], [9.121, 2.315, 17.952], [6.664, 2.937, 18.305], [9.384, 10.449, 15.133], [2.676, 7.497, 17.753], [5.106, 5.823, 14.5], [6.079, 8.033, 21.305], [3.694, 8.943, 18.124], [9.431, 7.408, 14.881], [2.733, 6.07, 18.786], [8.577, 8.893, 14.508], [2.895, 2.324, 18.299], [3.863, 5.703, 15.438], [4.059, 2.762, 19.246], [8.283, 9.04, 20.644]]}, "run_times": ["melt and quench of 2 cells with the learned potential PET-MAD, 64 runs (174 atoms): 2,220 to 6,675 s each on 4 vCPUs (AMD EPYC, Intel Xeon).", "r²SCAN relaxation, 128 runs (174 atoms): 137 to 687 s each on 16 vCPUs (AMD EPYC, Intel Xeon).", "HSE06 single point, 4 runs (174 atoms): 412 to 804 s each on 16 vCPUs (AMD EPYC, Intel Xeon)."]}